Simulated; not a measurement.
{"formula": "Nb6PtAl", "space_group": "Pm-3", "property": "magnetic moments under pressure", "method": {"name": "r²SCAN, from cells of slightly less and more volume with the shape and atoms relaxed, at 0 K", "program": "dft", "known_error": "In our tests of r²SCAN on three strongly magnetic metals, the net moment's fall with pressure was within 12% of the measured one in two of them, but three times too small in YFe₂, and in 29 crystals whose d ln m/d ln V was 1 or more, another meta-GGA found no magnetic order in half, and typically differed by a factor of two in the rest."}, "notes": ["The values leave out spin–orbit coupling."], "caution": "The crystal's structure or ground state is in some doubt; see the notes after the results.", "values": {"log_moment_slope_with_log_volume": -0.68, "hydrostatic_bulk_modulus_GPa": 192}, "structure": {"cell": {"a": 5.175}, "sites": [["Nb", "6f", 0.2478, 0, 0.5], ["Pt", "1a", 0, 0, 0], ["Al", "1b", 0.5, 0.5, 0.5]], "relaxed_in": "r²SCAN", "starting_structure": "a calculated one, made by putting other elements into a structure from the Materials Project or the Crystallography Open Database and relaxing it with the learned potential PET-OMat"}, "ground_state": {"method": "r²SCAN", "program": "dft", "energy_above_hull_meV_per_atom": 16, "magnetic_order": "ferromagnetic", "kind_of_order_is_decided_in_this_method": false}, "notes_on_the_results": {"notes": ["With 2% less and more volume (steps of 0.02 in ln V), and the shape and atoms relaxed, in the same magnetic order, the pressure changes by +4.00 and −3.69 GPa, which is a bulk modulus of 192 GPa.", "The integral of the spin density's size, which is 0.10 μB per atom, changes by +1.18% when squeezed and by −1.54% when stretched, so d ln m/d ln V is −0.68. The net moment changes by +0.011 and −0.014 μB per formula unit.", "The remaining notes are on the crystal's structure and ground state.", "The magnetic order is undecided, since the lowest states are too close to rank with confidence. DFT often gives a metal weak moments that the real one lacks, so this one's may not be real.", "The moments vanish in a run with spin–orbit coupling, so the magnetic order that is given may exist only without it."]}, "run_times": {"this_property": ["r²SCAN relaxation in a fixed cell, 3 runs (8 atoms, 686 k-points, spin-polarised): from 10 s (1 step) to 14 s (3 steps) on 16 vCPUs (AMD EPYC), summing to 37 s."]}}